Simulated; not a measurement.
{"formula": "SrBi2Ta2O9", "space_group": "Cmc2_1", "property": "point defect", "of": {"defect": "Ti on Ta's site"}, "method": {"name": "HSE06 supercell at one k-point, with the atoms relaxed from where r²SCAN left them after a search in PBEsol, and corrected for its size, with r²SCAN's changes of energy in a larger supercell of 252 atoms", "program": "VASP 6.6.1, with our DFT code for the band gap and the permittivities, and pydefect 0.10.1 for the correction", "known_error": "Only two deep acceptors' levels were checked, which were 0.06 and 0.13 eV deeper than measured; those tests had no larger supercell and no relaxation in the hybrid."}, "notes": ["Charges from +3 to −2 were calculated, in a supercell of 112 atoms whose images lie 11.1 Å apart. There, at one mean-value k-point, away from Γ, VASP relaxed 56 defect structures with PBEsol, and then, with r²SCAN, the best at each charge that the defect held. A relaxation stops, often at its first step in the second functional, once it is predicted to gain under 4 meV more in the first or 8 meV in the second, and that gain is counted. One that runs out of steps may have up to 50 meV left. The size correction (after Kumagai and Oba) uses a static permittivity of 66 to 86 by axis.", "In such a compound of Bi and Ta, HSE06's gap may be too wide as well as too narrow, and the levels' depths err with it."], "caution": "Some of these results are doubtful; see the notes after them.", "values": {"host_band_gap_eV": 3.77, "stable_charges": [3, 2, 1, -1], "transition_levels": [{"charges": "+3/+2", "above_valence_band_eV": 0.26, "below_conduction_band_eV": 3.52}, {"charges": "+2/+1", "above_valence_band_eV": 0.63, "below_conduction_band_eV": 3.14}, {"charges": "+1/-1", "above_valence_band_eV": 0.98, "below_conduction_band_eV": 2.79}]}, "structure": {"cell": {"a": 25.136, "b": 5.553, "c": 5.558}, "sites": [["Sr", "4a", 0, 0.2479, 0], ["Bi", "8b", 0.1999, 0.2819, 0.0865], ["Ta", "8b", 0.0833, 0.2521, 0.4971], ["O", "4a", 0, 0.2068, 0.4828], ["O", "8b", 0.0675, 0.491, 0.7453], ["O", "8b", 0.0836, 0.0132, 0.2252], ["O", "8b", 0.1567, 0.317, 0.4772], ["O", "8b", 0.2502, 0.0203, 0.2954]], "relaxed_in": "r²SCAN", "starting_structure": "a measured one from the Crystallography Open Database"}, "ground_state": {"method": "r²SCAN", "program": "our DFT code", "energy_above_hull_meV_per_atom": 0, "magnetic_order": "none"}, "notes_on_the_results": {"notes": ["VASP then relaxed the perfect cell and six of the defect's structures in HSE06, on the same lattice. The perfect cell's atoms moved by up to 0.05 Å, which gained 0.14 eV, and the defect's structures were given the same moves beforehand. The valence-band top is the perfect cell's highest level, moved by r²SCAN's step from its k-point to the true top. The gap of 3.77 eV is HSE06's by our DFT code on r²SCAN's structure, plus the 0.02 eV by which relaxing widened it at the cell's k-point. These values leave out spin–orbit coupling, which narrows the ground state's gap by 0.02 eV.", "With r²SCAN, VASP also relaxed the states that are stable or nearly so in a larger supercell, of 252 atoms whose images lie 15.1 Å apart, and corrected them likewise. That changed their energies by +0.02 eV at +1, −0.02 eV at 0 and 0.00 eV at −1. HSE06 wasn't run in that cell, and its energies at those charges are given the same changes.", "As the Fermi level rises through the gap, the defect's charge goes from +3 to +2, then +1, then −1. (+3/+2) lies 0.26 eV above the valence-band top and 3.52 eV below the conduction-band bottom. (+2/+1) lies 0.63 eV above the valence-band top and 3.14 eV below the conduction-band bottom. (+1/−1) lies 0.98 eV above the valence-band top and 2.79 eV below the conduction-band bottom. It takes more than one electron at once (negative U), and there the charge 0 lies 0.50 eV higher.", "Counting from the valence-band top, the study from r²SCAN's energies, in HSE06's gap of 3.75 eV on r²SCAN's structure, has (+1/−1) at 0.91 eV.", "At a charge of −1, it has 6 O at 1.80 to 2.21 Å, where Ta had 6 O at 1.87 to 2.09 Å. At a charge of +1, it has 6 O at 1.81 to 2.12 Å, where Ta had 6 O at 1.87 to 2.09 Å, and lies 0.3 Å off the site, and one O atom has moved 1.0 Å off its site. At a charge of +2, with one unpaired electron and 81% of the atoms' spin on two O, it has 6 O at 1.78 to 2.19 Å, where Ta had 6 O at 1.87 to 2.09 Å, and lies 0.4 Å off the site, and one O atom has moved 1.1 Å off its site. At a charge of +3, it has 6 O at 1.77 to 2.08 Å, where Ta had 6 O at 1.87 to 2.09 Å, and lies 0.3 Å off the site, and one O atom has moved 1.0 Å towards the defect's site.", "The defect's own relaxation in HSE06 gained 0.12 eV at +3, 0.16 eV at +2, 0.03 eV at +1, 0.06 eV at 0 and 0.01 eV at −1.", "The following capture's numbers are only for information, and aren't settled, since one of its two states isn't counted as stable. At a charge of 0 the defect can capture an electron from the conduction-band bottom, which frees 3.29 eV. The atoms then move, by 3.9 amu^½ Å in mass-weighted distance, and give 0.88 eV to phonons, so the emission peaks at 2.40 eV. Of that relaxation, 0.26 eV is the correction for the cell's size, mostly for the ions' polarisation beyond it. The motion and its forces are only those within the cell. By the forces that set off that motion, the phonons' mean energy is 62 meV, and so the Huang–Rhys factor is 14. That makes the band 0.55 eV wide at half its height in the cold, and 0.60 eV at 300 K. The two states' parabolas cross 1.6 eV up, which is the classical barrier to capture without light. Any error in HSE06's gap passes into these energies. This capture is at the level (0/−1), 0.48 eV above the valence-band top and 3.29 eV below the conduction-band bottom. That isn't among the levels above, since the state at a charge of 0 misses being stable by 0.50 eV where it comes nearest. In that state, with one unpaired electron and 85% of the atoms' spin on four O and one Bi, it has 6 O at 1.90 to 2.10 Å, where Ta had 6 O at 1.87 to 2.09 Å.", "Where Ti has a partly filled d or f shell, its levels are less sure, since its starting structures and spins are r²SCAN's, and a hybrid too can misplace such a shell. That near the valence-band top, and at so high a charge, (+3/+2) may not lie in the gap at all, given the error of the correction for the cell's size.", "This Ti has no valence electron left to give once the defect's charge is −1, so at +1 and +3 the further holes are on the host's atoms, some of which may have formed a new bond. Only the nearest neighbours are listed, so longer bonds may be left out.", "The remaining notes are on the crystal's structure and ground state.", "Without spin–orbit coupling, a wide gap in r²SCAN of an oxide of Bi is typically within about 10% of the measured edge of absorption."]}, "run_times": {"this_property": ["Our DFT code, r²SCAN single point (28 atoms, 36 k-points): 13 s on 4 vCPUs (AMD EPYC).", "Our DFT code, HSE06 single point with band energies (28 atoms, 36 k-points, bands at 3 k-points): 3.7 min on 16 vCPUs (AMD EPYC).", "Our DFT code, r²SCAN single point with band energies (28 atoms, 72 k-points, bands at 4 k-points): 10 s on 16 vCPUs (AMD EPYC).", "Our DFT code, r²SCAN DFPT Γ-point phonons, permittivity and Born charges with their ground state (28 atoms, 48 k-points, further k-points of its own for the field's response): 2.9 min on 16 vCPUs (AMD EPYC).", "pydefect, finite-size charge corrections, 74 runs: 2 to 5 s each on 4 vCPUs, summing to 3.1 min.", "Its runs, timed or not, include those on the perfect crystal, and the semilocal search for the defect's structures."]}}